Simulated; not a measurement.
{"material": "amorphous SiO₂/largely crystalline HfO₂ with an oxide layer of 50% Gd and 50% Ge", "family": "dipole layers between amorphous silica and largely crystalline hafnia", "design": {"dopant": "Ge", "codopant": "Gd", "share": 50}, "added_cations_1e14_per_cm2": {"Gd": 3.63, "Ge": 3.63}, "method": "Learned potentials made this structure. NEP89 quenched the two films, and PET-MAD relaxed them, and then, with every mass set to 25 u, melted the middle of the stack at 5000 K, held it at 3200 K for 4.5 ps, cooled it to 1400 K in 9 ps and then to 100 K, and relaxed it. r²SCAN in VASP at 420 eV (PAW, Γ point, dipole correction) then relaxed it for up to 12 steps, towards 0.12 eV/Å. Atoms tagged 0 stayed where the potentials put them, and those tagged 2 moved as one body. A threshold shift is the vacuum step of a blank, which is the same stack with a layer of HfO₂, less this stack's. The learned potential is poor for open 4f shells, so it melted Y in place of Gd, and only the DFT relaxation tells the two apart. There Gd is trivalent, with its 4f electrons held in the core, so their levels are left out of the gap. Our DFT code has no PAW file of Eu, Gd or Yb with 4f in the core, so VASP calculated these cells. The undoped ones are our DFT code's.", "check_against_measurements": "This method missed its check: for six elements, differences between mean shifts were 0.32 V off, where 0.25 was allowed and predicting no change gives 0.44. That supports a large change's direction, and not its size. The other quantities are unchecked. Measured with Gd alone, in other stacks: about −0.35 V from a cap of unknown dose, though +0.11 V without the gate's silicon overlayer (Caraveo-Frescas et al., Applied Physics Letters, 2012). No measured shift was compared for Ge.", "limits": "There is no silicon channel, gate metal or fixed charge, and the layer was put at the interface by hand. The potentials have no explicit long-range electrostatics. PET-MAD's energies favour large dipoles more than r²SCAN's do, so it probably exaggerates differences between layers. The slab's free faces can set its gap. The melt's height is fixed by an assumed volume for each oxide, which the added thickness mostly repeats.", "note": "This is one small glass. Its step scatters from glass to glass by 0.6 to 1.2 V, depending on the layer, so only the mean of many is a prediction. A state's shares are of its weight inside VASP's PAW spheres, and another division would give other shares.", "zero_of_the_shifts": "The blank only adds HfO₂ to HfO₂, which should shift nothing, yet its vacuum step lies 0.26 ± 0.05 V from that of the stack with no layer, for an unknown cause. So the zero of these shifts is unsure by about that much, and those from the blank were mostly more negative than the measured ones.", "threshold_shift_of_all_cells_V": {"mean": -0.28, "standard_error": 0.069, "cells": 125, "mean_from_the_stack_with_no_layer": -0.024}, "r2SCAN": {"vacuum_step_hafnia_less_silica_eV": -2.406, "slab_gap_eV": 4.073, "highest_filled_state_shares": {"O": 0.97, "Si": 0.0, "Hf": 0.02, "Gd": 0.0, "Ge": 0.0}, "lowest_empty_state_shares": {"O": 0.14, "Si": 0.0, "Hf": 0.85, "Gd": 0.01, "Ge": 0.0}, "threshold_shift_V": 1.304, "largest_force_left_eV_per_angstrom": 0.092, "dopants": {"Gd": {"effective_coordination_number": 5.26, "oxygen_bond_angstrom": 2.289, "share_of_its_oxygens_on_Si": 0.09, "share_of_its_oxygens_on_Hf": 0.91}, "Ge": {"effective_coordination_number": 4.49, "oxygen_bond_angstrom": 1.804, "share_of_its_oxygens_on_Si": 0.17, "share_of_its_oxygens_on_Hf": 0.78}}, "Si_O_Si_bridges": 42, "oxygens_on_one_Si": 12, "O_O_bonds": 0}, "structure_from_the_learned_potentials": {"cell_angstrom": [10.5, 10.5, 29.0], "elements": "O Si O Si O O Si Si O Si O Si O O O O Si O O O O Si Si O O O Si O O O O O Si O O O O Si O O O O Si O O Si Si Si O O O Si O O Si O O O O O O Si Si O O O O O Si Si Si Si O O O O O Hf O Hf O Hf O O O O Hf O O O Hf O O O Hf Hf O O O O O Hf O O O Hf O O O O O Hf Hf Hf Hf Hf Hf O O Hf O O O O Hf Hf O Hf O O Hf O Hf O O O O Hf Hf Hf O O O O Gd Gd Ge O O O O O Ge O O O O Gd O O Ge Gd Ge O O O", "tags": "1100011110000011101010000110011010101000100101000000110010011111111111001212111211112212122112111112212212221221121221222122121222221111221212111111111111111111111111", "positions_angstrom": [[4.557, 7.467, 13.014], [6.894, 2.424, 11.26], [5.775, 4.204, 5.518], [0.482, 7.724, 6.161], [7.397, 4.171, 7.528], [2.726, 3.78, 9.984], [5.51, 9.641, 10.715], [3.136, 7.279, 12.276], [7.112, 3.729, 12.173], [7.151, 4.893, 6.081], [1.87, 5.605, 8.396], [2.647, 4.184, 8.407], [4.549, 8.046, 6.419], [10.038, 4.964, 7.392], [6.882, 2.638, 9.636], [6.496, 5.872, 11.072], [6.27, 6.885, 9.843], [0.224, 9.252, 5.617], [7.714, 7.608, 9.572], [6.677, 8.81, 7.532], [5.507, 1.862, 11.849], [1.114, 0.074, 6.069], [10.056, 5.0, 5.761], [2.691, 8.866, 8.322], [0.391, 0.531, 7.438], [0.948, 4.653, 11.871], [2.505, 4.344, 11.513], [0.072, 7.45, 7.737], [1.223, 1.496, 5.288], [10.229, 5.956, 9.901], [0.456, 1.699, 11.914], [8.544, 4.627, 5.257], [2.814, 9.386, 9.868], [0.797, 4.043, 5.281], [3.119, 3.315, 12.569], [3.434, 2.932, 5.572], [6.82, 10.125, 9.874], [5.918, 7.465, 7.05], [4.088, 4.281, 7.671], [10.306, 6.548, 5.279], [3.198, 5.785, 11.689], [8.363, 1.619, 7.622], [0.286, 5.98, 8.417], [9.518, 3.528, 10.604], [2.669, 10.062, 6.123], [7.383, 5.29, 12.336], [9.507, 0.617, 8.245], [7.537, 9.067, 8.878], [5.611, 6.534, 8.342], [2.092, 7.518, 6.109], [8.942, 9.605, 8.35], [4.738, 3.371, 6.475], [8.211, 1.525, 11.67], [9.856, 1.146, 9.69], [7.131, 2.637, 8.012], [1.788, 3.089, 7.534], [8.96, 5.63, 12.11], [5.706, 2.26, 7.245], [6.842, 6.506, 6.113], [7.04, 8.815, 15.038], [4.178, 10.263, 10.056], [9.635, 1.97, 11.023], [0.497, 5.085, 16.688], [5.319, 8.055, 10.405], [3.682, 6.538, 18.822], [2.75, 8.223, 11.007], [5.731, 9.862, 12.289], [1.639, 10.413, 10.31], [1.396, 0.369, 11.857], [10.051, 4.952, 11.147], [1.808, 2.898, 5.897], [3.081, 8.616, 6.757], [1.555, 2.551, 16.407], [1.983, 9.006, 23.739], [10.346, 8.248, 14.965], [5.483, 9.004, 23.735], [8.174, 6.852, 16.674], [0.278, 9.685, 19.43], [9.667, 7.907, 19.033], [3.734, 2.606, 23.301], [0.213, 1.108, 18.557], [3.767, 1.243, 19.523], [0.304, 4.43, 18.172], [4.169, 2.973, 15.089], [3.736, 4.076, 21.91], [7.235, 4.075, 21.919], [7.729, 4.978, 15.702], [1.992, 6.563, 23.684], [1.775, 10.252, 15.141], [0.233, 4.079, 21.923], [7.232, 2.602, 23.306], [3.946, 1.086, 17.456], [7.041, 4.776, 17.799], [8.982, 6.562, 23.691], [3.488, 8.293, 19.741], [3.718, 4.496, 19.475], [3.893, 8.736, 15.423], [0.674, 9.426, 17.485], [1.877, 5.15, 20.168], [1.987, 3.755, 23.731], [7.237, 1.35, 21.72], [9.789, 8.112, 16.811], [3.741, 6.604, 21.725], [0.225, 1.353, 21.725], [8.9, 10.275, 20.075], [5.486, 5.193, 22.207], [0.231, 9.324, 21.925], [7.236, 6.602, 21.728], [7.124, 1.256, 18.008], [3.732, 9.324, 21.918], [8.981, 3.753, 23.739], [0.31, 6.322, 19.468], [5.376, 8.944, 13.98], [3.734, 7.855, 23.312], [4.171, 1.824, 13.28], [0.233, 7.858, 23.319], [8.983, 5.194, 22.215], [2.206, 10.371, 20.09], [5.484, 1.31, 23.671], [7.233, 7.854, 23.315], [3.732, 1.349, 21.719], [5.876, 9.656, 17.158], [7.235, 9.322, 21.921], [5.484, 6.56, 23.685], [0.678, 0.77, 16.501], [0.232, 2.606, 23.309], [4.979, 2.808, 19.468], [5.484, 10.438, 22.202], [0.235, 6.605, 21.733], [8.981, 9.005, 23.743], [1.982, 10.441, 22.208], [5.48, 3.752, 23.732], [7.212, 6.018, 19.348], [9.727, 4.837, 15.756], [1.967, 5.069, 15.879], [9.054, 5.338, 20.053], [1.981, 1.314, 23.676], [8.981, 10.442, 22.209], [7.158, 10.064, 19.01], [1.986, 5.195, 22.209], [5.059, 0.412, 14.886], [8.979, 1.311, 23.682], [2.444, 2.75, 19.568], [5.536, 5.288, 20.125], [7.499, 0.603, 15.826], [3.489, 6.903, 16.667], [4.239, 10.082, 16.542], [5.587, 6.782, 16.327], [3.476, 8.957, 17.892], [0.692, 6.632, 17.305], [6.723, 7.871, 18.756], [5.26, 10.218, 19.991], [6.77, 8.047, 16.742], [7.131, 5.634, 13.903], [8.245, 9.405, 17.282], [0.546, 9.718, 12.624], [7.179, 3.047, 15.697], [0.351, 2.86, 19.713], [2.073, 7.58, 13.506], [9.539, 0.881, 15.594], [2.907, 3.539, 16.09], [5.832, 2.936, 17.404], [1.143, 8.979, 14.075], [2.81, 0.57, 12.635], [3.866, 4.253, 17.436], [1.576, 7.954, 19.858]]}, "structure_after_r2SCAN": {"cell_angstrom": [10.5, 10.5, 29.0], "elements": "O Si O Si O O Si Si O Si O Si O O O O Si O O O O Si Si O O O Si O O O O O Si O O O O Si O O O O Si O O Si Si Si O O O Si O O Si O O O O O O Si Si O O O O O Si Si Si Si O O O O O Hf O Hf O Hf O O O O Hf O O O Hf O O O Hf Hf O O O O O Hf O O O Hf O O O O O Hf Hf Hf Hf Hf Hf O O Hf O O O O Hf Hf O Hf O O Hf O Hf O O O O Hf Hf Hf O O O O Gd Gd Ge O O O O O Ge O O O O Gd O O Ge Gd Ge O O O", "tags": "1100011110000011101010000110011010101000100101000000110010011111111111001212111211112212122112111112212212221221121221222122121222221111221212111111111111111111111111", "positions_angstrom": [[4.415, 7.382, 12.879], [6.829, 2.417, 11.234], [5.775, 4.204, 5.518], [0.482, 7.724, 6.161], [7.397, 4.171, 7.528], [2.649, 3.709, 9.963], [5.473, 9.667, 10.652], [2.991, 7.242, 12.14], [7.018, 3.718, 12.157], [7.151, 4.893, 6.081], [1.87, 5.605, 8.396], [2.647, 4.184, 8.407], [4.549, 8.046, 6.419], [10.038, 4.964, 7.392], [6.857, 2.643, 9.624], [6.394, 5.839, 11.0], [6.227, 6.903, 9.822], [0.224, 9.252, 5.617], [7.684, 7.622, 9.607], [6.677, 8.81, 7.532], [5.431, 1.835, 11.774], [1.114, 0.074, 6.069], [10.056, 5.0, 5.761], [2.691, 8.866, 8.322], [0.391, 0.531, 7.438], [0.855, 4.62, 11.882], [2.4, 4.315, 11.459], [0.072, 7.45, 7.737], [1.223, 1.496, 5.288], [10.206, 5.946, 9.898], [0.367, 1.692, 11.931], [8.544, 4.627, 5.257], [2.774, 9.449, 9.822], [0.797, 4.043, 5.281], [3.048, 3.325, 12.533], [3.434, 2.932, 5.572], [6.804, 10.14, 9.85], [5.918, 7.465, 7.05], [4.088, 4.281, 7.671], [10.306, 6.548, 5.279], [3.056, 5.783, 11.488], [8.363, 1.619, 7.622], [0.286, 5.98, 8.417], [9.43, 3.532, 10.608], [2.669, 10.062, 6.123], [7.262, 5.287, 12.266], [9.507, 0.617, 8.245], [7.537, 9.067, 8.878], [5.611, 6.534, 8.342], [2.092, 7.518, 6.109], [8.942, 9.605, 8.35], [4.738, 3.371, 6.475], [8.138, 1.524, 11.677], [9.806, 1.149, 9.701], [7.131, 2.637, 8.012], [1.788, 3.089, 7.534], [8.846, 5.634, 12.082], [5.706, 2.26, 7.245], [6.842, 6.506, 6.113], [6.864, 8.658, 14.922], [4.147, 10.308, 10.014], [9.556, 1.976, 11.024], [0.124, 5.061, 16.315], [5.268, 8.082, 10.352], [3.291, 6.458, 18.52], [2.656, 8.292, 10.96], [5.658, 9.85, 12.236], [1.608, 10.501, 10.21], [1.289, 0.36, 11.765], [9.967, 4.957, 11.145], [1.808, 2.898, 5.897], [3.081, 8.616, 6.757], [1.196, 2.455, 15.99], [1.579, 8.903, 23.389], [10.018, 8.121, 14.653], [5.079, 8.901, 23.385], [7.828, 6.707, 16.685], [-0.111, 9.589, 19.111], [9.309, 7.827, 18.745], [3.33, 2.504, 22.952], [-0.12, 0.999, 18.224], [3.347, 1.176, 19.214], [-0.043, 4.371, 17.781], [3.93, 2.893, 14.967], [3.332, 3.973, 21.561], [6.831, 3.972, 21.57], [7.358, 4.911, 15.534], [1.588, 6.46, 23.334], [1.532, 10.064, 14.958], [-0.172, 3.976, 21.573], [6.828, 2.499, 22.956], [3.49, 0.979, 17.165], [6.6, 4.618, 17.526], [8.578, 6.459, 23.341], [3.102, 8.205, 19.416], [3.325, 4.422, 19.157], [3.673, 8.656, 15.133], [0.285, 9.297, 17.184], [1.472, 5.063, 19.832], [1.582, 3.652, 23.381], [6.833, 1.247, 21.37], [9.388, 8.061, 16.485], [3.337, 6.501, 21.375], [-0.179, 1.25, 21.375], [8.531, 10.209, 19.767], [5.082, 5.09, 21.858], [-0.174, 9.222, 21.576], [6.832, 6.5, 21.379], [6.727, 1.18, 17.737], [3.328, 9.221, 21.569], [8.577, 3.651, 23.389], [-0.067, 6.253, 19.121], [5.232, 8.835, 13.83], [3.33, 7.752, 22.962], [4.065, 1.772, 13.16], [-0.171, 7.755, 22.969], [8.579, 5.092, 21.865], [1.815, 10.273, 19.762], [5.08, 1.208, 23.321], [6.829, 7.752, 22.966], [3.328, 1.246, 21.37], [5.52, 9.56, 16.949], [6.831, 9.219, 21.571], [5.08, 6.457, 23.335], [0.419, 0.646, 16.224], [-0.173, 2.504, 22.959], [4.556, 2.728, 19.132], [5.08, 10.335, 21.852], [-0.169, 6.502, 21.384], [8.577, 8.903, 23.393], [1.577, 10.339, 21.858], [5.076, 3.649, 23.382], [6.838, 5.91, 19.008], [9.336, 4.829, 15.412], [1.581, 5.008, 15.489], [8.672, 5.226, 19.709], [1.577, 1.212, 23.326], [8.577, 10.339, 21.859], [6.765, 10.01, 18.756], [1.582, 5.092, 21.859], [4.852, 0.35, 14.711], [8.575, 1.208, 23.332], [2.041, 2.676, 19.251], [5.152, 5.201, 19.797], [7.239, 0.542, 15.593], [3.124, 6.814, 16.324], [3.899, 9.989, 16.281], [5.274, 6.666, 16.1], [3.086, 8.851, 17.571], [0.312, 6.592, 16.962], [6.304, 7.8, 18.561], [4.84, 10.149, 19.684], [6.416, 7.94, 16.61], [6.869, 5.697, 13.78], [7.912, 9.349, 17.127], [0.411, 9.636, 12.388], [6.896, 2.981, 15.412], [-0.083, 2.814, 19.352], [1.89, 7.455, 13.362], [9.303, 0.671, 15.293], [2.518, 3.491, 15.758], [5.37, 2.8, 17.015], [0.881, 8.837, 13.848], [2.688, 0.537, 12.574], [3.401, 4.217, 17.144], [1.199, 7.861, 19.541]]}, "run_times": ["melt and quench of 2 cells with the learned potential PET-MAD, 64 runs (166 atoms): 2,104 to 4,694 s each on 4 vCPUs (AMD EPYC, Intel Xeon).", "r²SCAN relaxation in VASP, 128 runs (166 atoms): 551 to 18,823 s each on 16 vCPUs (AMD EPYC, Intel Xeon).", "HSE06 single point in VASP, 4 runs (166 atoms): 1,430 to 2,333 s each on 16 vCPUs (AMD EPYC, Intel Xeon)."]}